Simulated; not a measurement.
{"formula": "CdTe", "space_group": "F-43m", "property": "band gap's change with temperature", "method": {"name": "the non-adiabatic theory of Allen, Heine and Cardona, with r²SCAN's electrons and harmonic phonons from displaced atoms in a supercell, and a learned potential's thermal expansion", "program": "VASP 6.6.1, with our DFT code for the Born charges, the electronic permittivity and the expansion's effect on the gap; UPET 0.3.1 for the learned potentials; phonopy 4.13.0 to test the phonons; and our own scripts for the force constants, the longest polar waves, Fröhlich's estimate and the expansion", "known_error": "In our tests on tetrahedral group IV, III–V and II–VI semiconductors, 12 slopes near 300 K were typically 12% off measurement, mostly too gentle, and 15 zero-point shifts 40% off (most against the values in Miglio et al., arXiv:2011.12765), mostly too large in size, but other crystals may err far more: in LiH the method missed nearly all of the gap's measured fall from 0 to 300 K."}, "notes": ["Each shift, and each change of the cell, is from the static crystal, whose atoms are at rest. A band edge's shift is positive upward in energy. The edges' wave vectors are the ground state's, and a real or warm crystal may order its valleys otherwise. Excitons, spin–orbit coupling and the phonons' anharmonicity are left out.", "The thermal expansion is by the quasi-harmonic approximation to first order, in the learned potential PET-OMAD, on a structure that the potential relaxed and DFT didn't. Its strains are put on the cell that is given, and DFT gives their effect on the gap.", "Such potentials' expansions are typically 10 to 20% off measurement, and sometimes far more.", "The phonons were calculated in one supercell, of 54 atoms and with one wave vector for its electrons, and interpolated to a mesh of 24×24×24, with a correction for longer polar waves.", "The interpolation has the atoms' dipoles but not their quadrupoles, which overstates the piezoelectric coupling to sound, and can steepen the gap's fall by a few hundredths of a meV/K.", "With Te, spin–orbit coupling can change an edge and its shift.", "The vibrations are calculated without rVV10, in the cell that was relaxed with it.", "Fröhlich's binding, αħω, is what the field of the polar phonons alone would give a carrier at its band edge, and is only for comparison. Its mass is the square of the mean of √m over directions and over the edge's bands, a polar phonon's energy from the edge.", "The gap at 300 K is the ground state's gap without spin–orbit coupling plus the shift, so it has that gap's error.", "The remaining notes are on the crystal's structure and ground state.", "Without spin–orbit coupling, a narrow gap in r²SCAN+rVV10 of a compound of Sb, Te, Hg or Tl can be too wide as well as too narrow.", "With spin–orbit coupling a gap in r²SCAN+rVV10 is usually too narrow, so it needn't be nearer the real one than the gap without."], "values": {"slope_at_300_K_meV_per_K": -0.39, "zero_point_shift_meV": -44, "shift_at_300_K_meV": -139, "change_from_0_to_300_K_meV": -95, "band_gap_at_300_K_in_r²SCAN+rVV10_eV": 1.04, "by_vibrations_at_a_fixed_lattice": {"slope_at_300_K_meV_per_K": -0.33, "zero_point_shift_meV": -34, "shift_at_300_K_meV": -118}, "by_thermal_expansion": {"slope_at_300_K_meV_per_K": -0.06, "zero_point_shift_meV": -10, "shift_at_300_K_meV": -21}, "valence_edge_at_a_fixed_lattice": {"at": "Γ", "slope_at_300_K_meV_per_K": 0.19, "zero_point_shift_meV": 21, "shift_at_300_K_meV": 67}, "conduction_edge_at_a_fixed_lattice": {"at": "Γ", "slope_at_300_K_meV_per_K": -0.14, "zero_point_shift_meV": -13, "shift_at_300_K_meV": -51}, "frohlich_coupling": {"hole": 0.72, "electron": 0.3}, "frohlich_binding_meV": {"hole": 15, "electron": 6}, "frohlich_mass_m_e": {"hole": 0.54, "electron": 0.093}, "mean_electronic_permittivity": 7.5, "mean_static_permittivity": 10.5, "mean_polar_phonon_meV": 21, "mean_phonon_meV": 13, "rms_displacement_along_one_axis_pm": {"Cd": {"0 K": 5.0, "300 K": 17.0}, "Te": {"0 K": 4.4, "300 K": 14.9}}, "volume_change_in_a_learned_potential_percent": {"0 K": 0.31, "300 K": 0.66}}, "measured": ["The measured band gap is 1.61 eV, at 4.5 K, by photoluminescence, on a film, taken here to be of the form with space group F-43m (Kosyak et al., Journal of Alloys and Compounds, 2016).", "A measured gap includes the effects of vibrations and of spin–orbit coupling, which usually narrow it, and an optical one is lower again by the exciton's binding. Where the gap is indirect, a value that isn't said to be direct or indirect may be the lowest direct gap.", "Measured: band gap 1.5 eV (zinc blende).", "Measured: band gap 1.45 eV (298 K).", "Measured: band gap 1.44 eV.", "Measured: electronic permittivity 7.1.", "Measured: electronic permittivity 7.21 (sphalerite).", "Measured: electronic permittivity 7.2 (optical dielectric constant).", "Measured: static permittivity 10.4 (single crystal, 293 K, polished on pitch, infrared reflectivity).", "Measured: static permittivity 10.6 (300 K)."], "structure": {"cell": {"a": 6.52}, "sites": [["Cd", "4a", 0, 0, 0], ["Te", "4c", 0.25, 0.25, 0.25]], "relaxed_in": "r²SCAN+rVV10", "starting_structure": "a measured one from the Crystallography Open Database"}, "ground_state": {"method": "r²SCAN+rVV10", "program": "our DFT code", "energy_above_hull_meV_per_atom": 0, "band_gap_eV": 1.17, "band_gap_with_spin_orbit_eV": 0.91, "magnetic_order": "none"}, "notes_on_the_results": {"notes": ["A second learned potential, PET-MAD, gives its own expansion, likewise of a structure that it relaxed, which moves the gap by −9 meV at 0 K and −19 meV at 300 K, with a slope of −0.055 meV/K.", "Halving that mesh moves the shifts at 0 and 300 K by 10 and 2 meV, and the slope by 0.03 meV/K.", "In VASP's runs for the vibrations, the gap between the wave vectors of the ground state's edges is 1.20 eV before any shift."]}, "run_times": {"this_property": ["Our DFT code, r²SCAN single point (2 atoms, 7×7×7 k-mesh): 2 s on 4 vCPUs (Intel Xeon).", "Our DFT code, r²SCAN DFPT permittivity and Born charges with their ground state (2 atoms, 7×7×7 k-mesh, 10×10×10 k-mesh for the field's response in a reduced basis): 59 s on 4 vCPUs (Intel Xeon).", "The learned potential PET-OMAD, relaxation, and quasi-harmonic phonons in supercells (2-atom unit cell): 19 s on 4 vCPUs (AMD EPYC).", "Our DFT code, r²SCAN+rVV10 single point, 7 runs (2 atoms, 8×8×8 k-mesh): 2 to 5 s each on 4 vCPUs, summing to 25 s.", "Our DFT code, r²SCAN+rVV10 single point with band energies, 7 runs (2 atoms, 5×5×5 k-mesh, bands at 32 k-points): 2 to 4 s each on 4 vCPUs, summing to 24 s.", "The learned potential PET-MAD, relaxation, and quasi-harmonic phonons in supercells (2-atom unit cell): 26 s on 4 vCPUs (AMD EPYC)."]}}